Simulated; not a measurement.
{"formula": "BaMgP", "space_group": "P4/nmm", "property": "plasma frequency and Fermi velocity", "method": {"name": "r²SCAN+rVV10", "program": "The DFT code and BoltzTraP2 26.3.1", "known_error": "In our tests on 28 metals, its plasma frequencies missed the measured ones by 13% in the median and were mostly too high, most of all in the magnets Fe and FeSn, at 1.7 and 2.6 times the measured."}, "notes": ["BoltzTraP2 interpolated the bands from 276 irreducible k-points. The sums over the Fermi surface are at 300 K, without spin–orbit coupling. The plasma frequency is Drude's, unscreened. All electrons are taken to have one mean free path λ, which isn't calculated. Correlations that make electrons heavier are left out.", "These are the figures of the magnetic order that is given, and can change much with that order."], "structure": {"origin_choice": 2, "cell": {"a": 4.233, "c": 10.296}, "sites": [["Ba", "2c", 0.25, 0.25, 0.3078], ["Mg", "2a", 0.75, 0.25, 0], ["P", "2c", 0.25, 0.25, 0.8548]], "relaxed_in": "r²SCAN+rVV10", "starting_structure": "a calculated one from the Alexandria database"}, "values": {"plasma_frequency_eV": 1.72, "rms_fermi_velocity_1e5_m_per_s": 3.38, "resistivity_times_mean_free_path_1e-16_ohm_m2": 59.8, "lowest_plasma_frequency_eV": 1.71, "highest_plasma_frequency_eV": 1.72, "resistivity_times_mean_free_path_along_best_axis_1e-16_ohm_m2": 56.6, "resistivity_times_mean_free_path_along_worst_axis_1e-16_ohm_m2": 67.3}, "ground_state": {"method": "r²SCAN+rVV10", "program": "dft", "energy_above_hull_meV_per_atom": null, "magnetic_order": "antiferromagnetic"}, "notes_on_the_results": {"notes": ["The plasma frequency is 1.72 eV in the ab plane and 1.71 along c, with a root mean square of 1.72. On their own k-mesh, these sums have 0.30 states per eV and atom at the Fermi level.", "The resistivity times λ is 56.6 × 10⁻¹⁶ Ω m² in the ab plane and 67.3 along c, with a harmonic mean of 59.8.", "The remaining notes are on the crystal's structure and ground state.", "The spin density's absolute value adds up to 0.36 μB per formula unit, and the moments within atomic spheres, without their signs, to 0.03. Before it's relaxed, this state lies 4.9 meV per atom below the one without spin, and 5.0 on a finer k-mesh. DFT often gives a metal weak moments that the real one lacks, so this one's may not be real.", "The energy above the hull has no value, since the competing phases weren't searched for spins that no one atom holds, which could lower them too. The crystal's state without spin lies at least 96 meV per atom above the hull, by our list of measured and predicted phases in the same method, and perhaps much more."]}, "run_times": {"this_property": ["r²SCAN+rVV10 single point with band energies, 5 runs (6 atoms, 576 k-points, spin-polarised): from 78 s (bands at 126 k-points) to 4.7 min (bands at 276 k-points) on 4 vCPUs (Intel Xeon), summing to 16 min.", "BoltzTraP2, band interpolation and Boltzmann transport, 3 runs (6 atoms, 8 bands): from 3 s (50 irreducible k-points) to 4 s (276 irreducible k-points) on 4 vCPUs (AMD EPYC), summing to 10 s.", "Together these used 66 vCPU-minutes."]}}